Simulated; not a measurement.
{"formula": "K2LiVSe4", "space_group": "Fddd", "property": "refractive index and optical absorption", "method": {"name": "r²SCAN+rVV10 by independent particles, moved to HSE06's gap, without excitons, local fields, phonons or spin–orbit coupling", "program": "dft", "known_error": "In our tests on 54 crystals with direct gaps over 1.2 eV, it missed the refractive index measured below the gap by 3% on average, while Abbe numbers were about a quarter too high, and absorption near the edge was often only half the measured."}, "notes": ["The onsets share the error of HSE06's gap. We have no test on such crystals, and in our tests on other compounds of early transition metals HSE06 was usually wider than the measured gap, mostly an edge of absorption, by 0.4 to 1.0 eV.", "The remaining notes are on the crystal's structure and ground state.", "The gap in r²SCAN+rVV10 is typically 20 to 30% too narrow, by our tests."], "caution": "Some of these results are doubtful; see the notes after them.", "values": {"refractive_index_at_long_wavelengths": 2.34, "electronic_permittivity": 5.48, "refractive_index_at_589_nm": 2.87, "refractive_index_at_589_nm_by_polarisation": {"along a": 3.26, "along b": 2.7, "along c": 2.59}, "birefringence_at_long_wavelengths": 0.095, "birefringence_at_589_nm": 0.663, "abbe_number": null, "onset_of_direct_absorption_at_1_per_μm_eV": 2.12, "onset_above_band_gap_eV": 0.1, "onset_of_direct_absorption_at_10_per_μm_eV": 2.64, "direct_absorption_at_589_nm_per_μm": 0.65, "efficiency_of_an_ideal_solar_cell_0.5_μm_thick_by_direct_absorption_percent": 19.8}, "structure": {"origin_choice": 2, "cell": {"a": 6.006, "b": 13.003, "c": 22.859}, "sites": [["K", "16g", 0.125, 0.125, 0.4444], ["Li", "8a", 0.125, 0.125, 0.125], ["V", "8b", 0.125, 0.125, 0.625], ["Se", "32h", 0.0937, 0.2734, 0.9324]], "relaxed_in": "r²SCAN+rVV10", "starting_structure": "a calculated one, made by putting other elements into a structure from the Materials Project or the Crystallography Open Database and relaxing it with the learned potential PET-OMat"}, "ground_state": {"method": "r²SCAN+rVV10", "program": "dft", "energy_above_hull_meV_per_atom": 0, "magnetic_order": "none"}, "notes_on_the_results": {"notes": ["Every transition is moved up by 0.70 eV, which makes the least direct gap 2.03 eV, as in HSE06. That is also its band gap, to within 0.02 eV.", "The transition across r²SCAN+rVV10's least direct gap, at Γ, is weak: its Kane energy 2|p|²/m is 0.04 eV, as a mean over polarisations (0.12 along a, 0.00 along b and 0.00 along c). That is summed over the 2 transitions within about 0.03 eV of the lowest. The first transition at that point whose mean Kane energy is 1 eV or more lies 1.91 eV higher.", "Some polarisation reaches 1 per μm at 2.10 eV, and at 2.36 eV all of them do, a spread of 0.26 eV. By axis, it is first reached at 2.10 eV along a, 2.36 eV along b and 2.32 eV along c.", "Up to 9 eV, the mean ε₂, smoothed by 0.1 eV, has peaks of 5.3 at 3.1 eV, 6.7 at 4.7 eV and 4.4 at 7.8 eV.", "Light of 589 nm lies above the direct gap, so the index there is the real part of a complex one, which we haven't tested and which can change fast with the wavelength. The mean index rises by 0.2126 from 656 to 486 nm, for an Abbe number of 8.8, which doesn't count, since the crystal absorbs at or near those wavelengths.", "Sunlight (AM1.5G) offers 14.1 mA/cm² above the band gap of 2.02 eV, of which a film 500 nm thick on a mirror, with no reflection at its front, absorbs 12.5. With only the radiative loss of a perfect absorber with that gap, a film's efficiency would be 19.8%."]}, "run_times": {"this_property": ["HSE06 single point with band energies (16 atoms, 40 k-points, bands at 2 k-points): 45 s on 32 vCPUs (Intel Xeon).", "r²SCAN+rVV10 single point with independent-particle optics (16 atoms, 48 k-points, 24-point k-mesh for the optics, 188 bands, k·p interpolation between the k-points): 2.1 min on 4 vCPUs (Intel Xeon).", "r²SCAN+rVV10 single point with independent-particle optics (16 atoms, 48 k-points, 1 k-point for the optics, 35 empty bands): 75 s on 4 vCPUs (Intel Xeon).", "Together these used 37 vCPU-minutes."]}}